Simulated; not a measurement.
{"formula": "VMnCoGe", "space_group": "F-43m", "property": "magnetocrystalline anisotropy and orbital moments", "method": {"name": "r²SCAN with spin–orbit coupling, in the projected form, by second variation, summed by tetrahedra", "program": "dft", "known_error": "On 20 ferromagnetic metals in our tests, given their measured structures and orders, it had the measured easy direction for 16 and the anisotropy constant within a factor of two for 10, but another order can reverse its sign. r²SCAN has no unique form for spins that can tilt. On 60 random magnets with small cells, in the DFT code but with smearing, older PAW data and coarser k-meshes, the spin–orbit part in its multicollinear form, which we trust less, differed from the projected form's by a median of 21%, and had the other sign for 6. In the projected form, second variation came within 10% of self-consistent runs for 56 of the 58 of those that had both."}, "notes": ["The anisotropy is for 0 K, and includes the dipolar energy. We haven't tested the orbital moments against measurements.", "The remaining notes are on the crystal's structure and ground state.", "r²SCAN puts the magnetic metals Cr, Fe and Co too low in energy beside many of their compounds, so one that has been made can seem unstable, most of all where that element is among its competing phases.", "r²SCAN can give a metal moments that are too large, or that the real one lacks, and can choose the wrong order."], "caution": "Some of these results are doubtful; see the notes after them.", "values": {"anisotropy_constant_MJ_per_m3": -0.25, "anisotropy_energy_meV_per_magnetic_atom": -0.037, "easy_plane_at_right_angles_to": "c", "direction_is_clear_of_the_k_point_error": true, "orbital_moments_μB": {"spins along c": {"Mn": 0.007, "Co": 0.051}, "spins along a": {"Mn": 0.011, "Co": 0.046}}}, "structure": {"cell": {"a": 5.752}, "sites": [["V", "4a", 0, 0, 0], ["Mn", "4c", 0.25, 0.25, 0.25], ["Co", "4d", 0.75, 0.75, 0.75], ["Ge", "4b", 0.5, 0.5, 0.5]], "relaxed_in": "r²SCAN", "starting_structure": "a calculated one from the Open Quantum Materials Database"}, "ground_state": {"method": "r²SCAN", "program": "dft", "energy_above_hull_meV_per_atom": 157, "magnetic_order": "antiferromagnetic"}, "notes_on_the_results": {"notes": ["In the calculated order, spins are opposed in 1/3 of the Co–Mn pairs at 2.88 Å and in 2/3 of the Co–Co pairs at 4.07 Å. The real crystal's pattern can be another.", "Spin–orbit coupling is added to the collinear state by second variation. In r²SCAN the spin moments within atomic spheres are Mn ±1.65, Co ±1.33 μB. The magnetic atoms are taken to be those of Mn and Co.", "The spins lie in the plane at right angles to c. Along c they cost 0.0368 meV per magnetic atom more, so K = −0.248 MJ/m³, to within about 0.016 from the k-points and how they are summed. The order has less symmetry than the crystal, and this is for the domain whose spins are reversed by the shortest step along [011] and kept by that along [110].", "In meV per magnetic atom, the energy along a less that along c is made of −0.0032 from spin–orbit coupling in second variation with smearing, −0.0031 from removing the smearing and −0.0305 from the dipolar fields between the atoms (without a sample's shape). Half the change in each element's spin–orbit energy is V +0.0062, Mn −0.0123, Co −0.0045, Ge +0.0065. That splits what two elements cause together equally between them, and would add up to the first part if second order were exact. The shares leave out what removing the smearing adds, so they are at best a rough guide to which element causes the anisotropy.", "Orbital moments are means over a site's atoms, projected on orthogonalised (Löwdin) atomic orbitals, in second variation, and positive where parallel to the atom's spin.", "The elements' parts nearly cancel, so second variation may be far off a self-consistent result.", "The dipolar part is summed over the spin density of the run without spin–orbit coupling. It leaves out each atom's field on itself, taking an atom to be all the points that lie nearest to it. With touching spheres as the atoms, it would be −0.0296 meV per magnetic atom, in place of −0.0305.", "In its projected form, r²SCAN sees the spin density only along the direction that is being tested, so a tilt of the spins away from that direction has no exchange field.", "The finest k-mesh has 4,536 points. The directions' energies are summed on it by tetrahedra, which have no smearing but converge more slowly with the k-mesh. The density, the spin and orbital moments and the elements' shares have a Gaussian smearing of 0.1 eV. The PAW data and the cutoff, of 561 eV, are the defaults of the DFT code.", "The remaining notes are on the crystal's structure and ground state.", "In its magnetic order, a distortion strains the crystal by up to 2.8%, which is averaged out in the structure that is given."]}, "run_times": {"this_property": ["r²SCAN single point (8 atoms, 567 k-points, spin-polarised): 63 s on 4 vCPUs (Intel Xeon).", "NumPy and SciPy, dipolar sum over the spin density: 6 s on 4 vCPUs (Intel Xeon).", "r²SCAN single point with force-theorem magnetic anisotropy, continued from the converged state (8 atoms, 567 k-points, 4,536-point k-mesh for the non-self-consistent bands, spin-polarised): 9.9 min on 4 vCPUs (Intel Xeon).", "Together these used 44 vCPU-minutes."]}}